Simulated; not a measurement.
{"formula": "PtGeSe", "space_group": "Pca2_1", "property": "point defect", "of": {"defect": "I on Se's site"}, "method": {"name": "DD-RSH-CAM supercell at one k-point, with the atoms held where r²SCAN left them after a search in PBEsol, and corrected for its size", "program": "VASP 6.6.1, with our DFT code for the band gap and the permittivities, and pydefect 0.10.1 for the correction", "known_error": "Seventeen donors' levels were 0.19 eV from measured ones on average, but the six deeper than 0.1 eV were 0.4 off and the worst 1.7."}, "notes": ["Charges from +1 to −1 were calculated, in a supercell of 48 atoms whose images lie 10.5 Å apart. There, at one mean-value k-point, away from Γ, VASP relaxed eight defect structures with PBEsol, and then, with r²SCAN, the best at each charge that the defect held. A relaxation stops, often at its first step in the second functional, once it is predicted to gain under 4 meV more in the first or 8 meV in the second, and that gain is counted. One that runs out of steps may have up to 50 meV left. The size correction (after Kumagai and Oba) uses a static permittivity of 23 to 26 by axis.", "Only the nearest neighbours are listed, so longer bonds may be left out.", "A shallow level's depth isn't the hybrid's own, since the model takes its mass and permittivity from the study in r²SCAN."], "caution": "Some of these results are doubtful; see the notes after them.", "values": {"host_band_gap_eV": 0.65, "stable_charges": [1, 0], "further_charges_may_be_stable": true, "transition_levels": [{"charges": "+1/0", "above_valence_band_eV": 0.65, "below_conduction_band_eV": 0.0, "kind": "shallow donor"}]}, "structure": {"cell": {"a": 6.054, "b": 6.111, "c": 6.025}, "sites": [["Pt", "4a", -0.0095, 0.2605, 0], ["Ge", "4a", 0.1177, 0.6253, 0.1212], ["Se", "4a", 0.1166, 0.1368, 0.3886]], "relaxed_in": "r²SCAN", "starting_structure": "a measured one from the Crystallography Open Database"}, "ground_state": {"method": "r²SCAN", "program": "our DFT code", "energy_above_hull_meV_per_atom": 0, "magnetic_order": "none"}, "notes_on_the_results": {"notes": ["VASP then ran DD-RSH-CAM on two of the defect's structures and on the perfect cell, with the atoms held. Those are the states that were stable in r²SCAN or might become so, and the hybrid hasn't tested any other charge. The valence-band top is the perfect cell's highest level, moved by r²SCAN's step from its k-point to the true top, and the gap of 0.6 eV is DD-RSH-CAM's by our DFT code. These values leave out spin–orbit coupling, which hardly changes the ground state's gap. DD-RSH-CAM's share of exact exchange falls from 100% at short range to 5% at long range, which is the inverse of the crystal's electronic permittivity, and is half way between at 0.4 Å. Where a band edge is made of d levels whose shell isn't full, DD-RSH-CAM's gap can be far too wide: by 1 to 3 eV in the monoxides from MnO to NiO (Liu et al., 2020, J. Phys.: Condens. Matter 32, 015502). In our tests it is 0.7 eV too wide in TiO₂, whose shell is empty, and in LiCoO₂, whose cobalt has no moment, it is 6.5 eV where HSE06 gives 4.2.", "As the Fermi level rises through the gap, the defect's charge goes from +1 to 0. (+1/0) is shallow: no deeper state of its electron was found, and a hydrogen-like model with a calculated band mass of 0.19 free-electron masses binds it by under 0.01 eV. No negative state was found to be stable in the gap.", "Counting from the valence-band top, the study from r²SCAN's energies, in HSE06's gap of 0.9 eV, has (+1/0) shallow, under 0.01 eV from the conduction-band bottom by a hydrogen-like model.", "At a charge of +1, it has 3 Pt at 2.65 to 2.69 Å and 1 Ge at 2.71 Å, where Se had 1 Ge at 2.47 Å and 3 Pt at 2.58 to 2.60 Å.", "In DD-RSH-CAM some of the charge is in a band at a charge of 0, so that state is left out.", "This method can miss carriers that trap themselves on low-spin Co in its oxides, so it may miss one on Pt here, and a shallow level may in truth be deep. At a charge of −1 the extra electrons spread widely from each of the search's usual starting structures that settled in PBEsol, whose conduction band lies too low. So four distorted starting structures were relaxed again at a k-point where that band lies 0.17 eV higher. None gave a settled structure with those electrons localised in the gap. A DX centre isn't ruled out.", "These further numbers aren't settled. A state at a charge of 0 isn't counted, since some of the charge is in a band. If it is counted, then by DD-RSH-CAM's own states, at +1 and 0, (+1/0) lies 0.30 eV inside the conduction band. The energy of so spread an electron depends on the cell. At its one k-point, the perfect crystal's lowest empty level lies 0.50 eV above the conduction-band bottom, and the electron gains up to 0.11 eV by exchange with itself.", "The remaining notes are on the crystal's structure and ground state.", "At its size, the gap in r²SCAN is typically 20 to 40% too narrow, by our tests, and can be under half the real one."]}, "run_times": {"this_property": ["Our DFT code, r²SCAN DFPT permittivity and Born charges with their ground state (12 atoms, 96 k-points, 8×8×8 k-mesh for the density and further k-points of its own for the field's response): 2.2 min on 16 vCPUs (AMD EPYC).", "Our DFT code, RPA@r²SCAN dielectric matrix at one q-point with its ground state (12 atoms, 2 k-points, 930 empty bands, 150 eV screening cutoff): 17 s on 16 vCPUs (AMD EPYC).", "Our DFT code, DD-RSH-CAM single point, 2 runs (12 atoms, 5×5×5 k-mesh): 4.4 to 5.4 min each on 16 vCPUs (AMD EPYC).", "Our DFT code, DD-RSH-CAM's screened stand-in single point with band energies (12 atoms, 5×5×5 k-mesh, bands at 6 k-points): 6.4 min on 16 vCPUs (AMD EPYC).", "Our DFT code, HSE06 single point with band energies (12 atoms, 5×5×5 k-mesh, bands at 6 k-points): 4.4 min on 16 vCPUs (AMD EPYC).", "Our DFT code, HSE06 single point (12 atoms, 5×5×5 k-mesh): 2.8 min on 16 vCPUs (AMD EPYC).", "Our DFT code, r²SCAN single point with band energies (12 atoms, 5×5×5 k-mesh, bands at 4 k-points): 18 s on 4 vCPUs (AMD EPYC).", "Our DFT code, r²SCAN DFPT Γ-point phonons, permittivity and Born charges with their ground state (12 atoms, 96 k-points, 8×8×8 k-mesh for the density and further k-points of its own for the field's response): 3.2 min on 16 vCPUs (AMD EPYC).", "pydefect, finite-size charge corrections, 8 runs: 2 to 3 s each on 4 vCPUs, summing to 17 s.", "Its runs, timed or not, include those on the perfect crystal, and the semilocal search for the defect's structures."]}}